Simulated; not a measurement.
{"formula": "RbNaMgP2O7", "space_group": "Cmc2_1", "property": "Bader charges", "method": {"name": "r²SCAN, with Bader's analysis of the density", "program": "our DFT code", "known_error": "In our tests on over 100 crystals, our DFT code's and VASP's mean charges of an element differed by 0.01 e in the median, and by about 0.3 e at most, in perchlorates, where our DFT code's match a calculation with all the electrons."}, "notes": ["A Bader charge is not an oxidation state: in a salt it's usually smaller, and in an alloy it also counts how the atoms share the space.", "Our own script averages the atoms' charges, and gives any maximum of the density on a bond between two like atoms of a non-metal or metalloid to those atoms.", "The remaining notes are on the crystal's structure and ground state.", "A real form can lie above another if it is made at high pressure or temperature. DFT can also misrank two forms, as r²SCAN puts rutile above anatase, and hcp Co above bcc.", "The gap in r²SCAN is typically 20 to 30% too narrow, by our tests."], "values": {"mean_charges_e": {"Rb": 0.91, "Na": 0.9, "Mg": 1.78, "P": 3.87, "O": -1.62}, "mean_basin_volumes_Å3": {"Rb": 27.9, "Na": 9.4, "Mg": 5.0, "P": 2.9, "O": 18.2}}, "structure": {"cell": {"a": 5.263, "b": 14.444, "c": 9.746}, "sites": [["Rb", "4a", 0, 0.1011, 0], ["Na", "4a", 0, 0.3611, 0.1942], ["Mg", "4a", 0, 0.1874, 0.4302], ["P", "4a", 0, 0.285, 0.7369], ["P", "4a", 0, 0.4445, 0.9092], ["O", "4a", 0, 0.2725, 0.5835], ["O", "4a", 0, 0.3963, 0.7566], ["O", "4a", 0, 0.4538, 0.38], ["O", "8b", 0.2369, 0.409, 0.9828], ["O", "8b", 0.2404, 0.2489, 0.8049]], "relaxed_in": "r²SCAN", "starting_structure": "a calculated one from the Materials Cloud three-dimensional crystals database, as copied in the data set Massive Atomic Diversity"}, "ground_state": {"method": "r²SCAN", "program": "our DFT code", "energy_above_hull_meV_per_atom": 6, "magnetic_order": "none"}, "notes_on_the_results": {"notes": ["The basins leave out 5% of the cell, where the density is under 0.001 electrons per bohr³.", "The remaining notes are on the crystal's structure and ground state.", "The crystal lies 6 meV per atom above another structure of this formula, a measured one (COD 4127085) in space group Pna2_1."]}, "run_times": {"this_property": ["Our DFT code, r²SCAN single point with Bader charges (24 atoms, 120 k-points): 21 s on 16 vCPUs (AMD EPYC)."]}}